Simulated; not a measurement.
{"formula": "Li2Ba2TeO6", "space_group": "R-3m", "property": "relaxed structure and formation energy", "method": {"name": "r²SCAN", "program": "dft", "known_error": "On oxides and halides in our tests, it missed measured formation enthalpies by 0.07 eV per atom and volumes by 1% on average. Its competing phases and elements may have used any of our builds. Put on one zero, their energies agreed within 0.13 meV per atom in nine of ten, but about one magnetic run in fifty ended in another state."}, "notes": ["A learned potential took the relaxation's first steps, and DFT finished it. No distortion of lower symmetry was looked for, except any that an order of spins or orbitals brings, so the crystal may be unstable against one.", "The values with spin–orbit coupling rest on a further run, with no atom moved. All the others leave it out.", "The hull is built from a list of measured and predicted phases of these elements, in the same method. Most of those were relaxed by a learned potential and then loosely by DFT, which in a few left the potential's cell as it was.", "The formation energy is relative to bcc Li, bcc Ba, trigonal Te and O₂ molecules.", "Our list of phases has no other structure of this formula, so none was compared.", "The gap in r²SCAN is typically 20 to 30% too narrow, by our tests."], "structure": {"cell": {"a": 5.789, "c": 15.433}, "sites": [["Li", "6c", 0, 0, 0.4215], ["Ba", "6c", 0, 0, 0.2321], ["Te", "3a", 0, 0, 0], ["O", "18h", 0.1548, 0.8452, 0.0744]], "relaxed_in": "r²SCAN", "before_relaxation": {"source": "a calculated one from the Alexandria database", "space_group": "R-3m", "cell": {"a": 5.874, "c": 15.68}, "sites": [["Li", "6c", 0, 0, 0.42], ["Ba", "6c", 0, 0, 0.2305], ["Te", "3a", 0, 0, 0], ["O", "18h", 0.1542, 0.8458, 0.0747]]}}, "values": {"formation_energy_eV_per_atom": -2.282, "energy_above_hull_meV_per_atom": 4, "cohesive_energy_eV_per_atom": 4.7, "band_gap_eV": 3.59, "gap_is_direct": true, "least_direct_gap_eV": 3.59, "density_g_per_cm3": 5.7, "volume_Å3_per_atom": 13.57, "magnetic_order": "none", "formation_energy_with_spin_orbit_eV_per_atom": -2.276, "band_gap_with_spin_orbit_eV": 3.6, "least_direct_gap_with_spin_orbit_eV": 3.6, "dimensions_of_bonding": 3, "is_polar": false, "nearest_neighbours_Å": {"Li–O": 1.8, "Te–O": 1.93, "Ba–O": 2.89}, "neighbours": {"Li": "3 O at 1.80 Å [LiO₃ trigonal plane]", "Ba": "12 O (3 at 2.89, 6 at 2.93 and 3 at 3.25 Å) and 1 Li at 2.92 Å [BaO₁₂ cuboctahedron]", "Te": "6 O at 1.93 Å [TeO₆ octahedron]", "O": "1 Li at 1.80 Å, 1 Te at 1.93 Å and 4 Ba (1 at 2.89, 2 at 2.93 and 1 at 3.25 Å)"}, "shortest_distances_of_other_pairs_Å": {"Li–Li": 2.42, "Ba–Te": 3.58, "Ba–Ba": 3.91}, "lowest_mixture_of_other_formulas": [{"formula": "Ba3TeO6", "space_group": "P-1", "share_of_atoms": 0.606, "formation_energy_eV_per_atom": -2.497, "structure_is_by_analogy": true}, {"formula": "Li6TeO6", "space_group": "R-3", "share_of_atoms": 0.394, "formation_energy_eV_per_atom": -1.961, "structure_is_from": "the Materials Project"}], "energy_above_that_mixture_meV_per_atom": 4}, "notes_on_the_results": {"notes": ["Through its 3 O, Li shares a face with 1 Ba, edges with 3 Ba, and corners with 3 Ba and 3 Te. Through its 12 O, Ba shares faces with 1 Li, 6 Ba and 4 Te, edges with 3 Li, and corners with 3 Li and 12 Ba. Through its 6 O, Te shares faces with 8 Ba, and corners with 6 Li.", "The relaxed crystal is itself among the listed phases, one from Alexandria.", "No moments survive from a start with parallel spins.", "The band gap is direct, at Γ."]}, "run_times": {"relaxation_and_ground_state": ["The learned potential PET-MAD, first guess at the structure, which DFT may not use (11 atoms): 15 s on 4 vCPUs (AMD EPYC).", "r²SCAN single point, 3 runs (11 atoms): from 10 s (50 k-points) to 21 s (320 k-points) on 4 vCPUs (Intel Xeon), summing to 49 s.", "r²SCAN relaxation (11 atoms, 4×4×4 k-mesh, 6 steps): 24 s on 4 vCPUs (Intel Xeon).", "r²SCAN single point with band energies, 2 runs (11 atoms, 4×4×4 k-mesh): 6 s (bands at 3 k-points) and 16 s (bands at 60 k-points) on 4 vCPUs (Intel Xeon).", "r²SCAN+SOC single point with band energies (11 atoms, 50 k-points, bands at 9 k-points): 27 s on 4 vCPUs (Intel Xeon).", "Together these used 9.1 vCPU-minutes."]}}